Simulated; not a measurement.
{"formula": "Hg2SnCl2", "space_group": "R-3m", "property": "relaxed structure and formation energy", "method": {"name": "r²SCAN+rVV10", "program": "our DFT code", "known_error": "On layered crystals in our tests, it missed measured formation enthalpies by 0.08 eV per atom and volumes by 1.9% on average. Its competing phases and elements may have used any of our builds. Put on one zero, their energies agreed within 0.13 meV per atom in nine of ten, but about one magnetic run in fifty ended in another state."}, "notes": ["A learned potential took the relaxation's first steps, and DFT finished it. No distortion of lower symmetry was looked for, except any that an order of spins or orbitals brings, so the crystal may be unstable against one.", "The values with spin–orbit coupling rest on a further run, with no atom moved. All the others leave it out. In our tests on six compounds, our DFT code and VASP differed by 0.01 eV per atom on average in the coupling's effect on the formation energy.", "The hull is built from a list of measured and predicted phases of these elements, in the same method. Most of those were relaxed by a learned potential and then loosely by DFT, which in a few left the potential's cell as it was.", "Our list of phases has no other structure of this formula, so none was compared.", "The gap in r²SCAN+rVV10 is typically 20 to 30% too narrow, by our tests."], "structure": {"cell": {"a": 4.159, "c": 31.742}, "sites": [["Hg", "6c", 0, 0, 0.1344], ["Sn", "3a", 0, 0, 0], ["Cl", "6c", 0, 0, 0.3817]], "relaxed_in": "r²SCAN+rVV10", "before_relaxation": {"source": "a calculated one from the Alexandria database", "space_group": "R-3m", "cell": {"a": 4.234, "c": 36.196}, "sites": [["Hg", "6c", 0, 0, 0.1336], ["Sn", "3a", 0, 0, 0], ["Cl", "6c", 0, 0, 0.3755]]}}, "values": {"formation_energy_eV_per_atom": -0.566, "energy_above_hull_meV_per_atom": 165, "cohesive_energy_eV_per_atom": 2.08, "band_gap_eV": 1.24, "gap_is_direct": true, "least_direct_gap_eV": 1.24, "density_g_per_cm3": 6.19, "volume_Å3_per_atom": 31.71, "magnetic_order": "none", "formation_energy_with_spin_orbit_eV_per_atom": -0.532, "band_gap_with_spin_orbit_eV": 1.2, "least_direct_gap_with_spin_orbit_eV": 1.2, "dimensions_of_bonding": 2, "is_polar": false, "nearest_neighbours_Å": {"Sn–Cl": 2.85, "Hg–Hg": 3.16}, "neighbours": {"Hg": "3 Hg at 3.16 Å", "Sn": "6 Cl at 2.85 Å [SnCl₆ octahedron, angles 86 to 94°]", "Cl": "3 Sn at 2.85 Å"}, "lowest_mixture_of_other_formulas": [{"formula": "SnCl2", "space_group": "Pnma", "share_of_atoms": 0.6, "formation_energy_eV_per_atom": -1.218, "structure_is_from": "the Materials Project"}, {"formula": "Hg", "share_of_atoms": 0.4}], "energy_above_that_mixture_meV_per_atom": 165}, "notes_on_the_results": {"notes": ["Through its 6 Cl, Sn shares edges with 6 Sn. That count leaves out Hg.", "The strongest bonds, judged by their lengths, form layers, and the shortest contact between those is Hg–Cl at 3.64 Å.", "The formation energy is relative to solid Hg, grey Sn and Cl₂ molecules.", "No moments survive from a start with parallel spins.", "The band gap is direct, at the zone-boundary point k = (0, 0, 1.5). Here k is in the reciprocal axes of the conventional cell."]}, "run_times": {"relaxation_and_ground_state": ["The learned potential PET-MAD, first guess at the structure, which DFT may not use (5 atoms): 11 s on 4 vCPUs (AMD EPYC).", "Our DFT code, r²SCAN+rVV10 single point, 2 runs (5 atoms): 6 s (49 k-points) and 7 s (64 k-points, spin-polarised) on 4 vCPUs (Intel Xeon).", "Our DFT code, r²SCAN+rVV10 relaxation (5 atoms, 64 k-points, 9 steps): 15 s on 4 vCPUs (Intel Xeon).", "Our DFT code, r²SCAN+rVV10 relaxation (5 atoms, 338 k-points, 8 steps): 6 s on 16 vCPUs (AMD EPYC).", "Our DFT code, r²SCAN+rVV10 single point with band energies, 3 runs (5 atoms, 100 k-points): from 6 s (bands at 11 k-points) to 9 s (bands at 59 k-points) on 4 vCPUs (Intel Xeon), summing to 22 s.", "Our DFT code, r²SCAN+rVV10+SOC single point with band energies (5 atoms, 49 k-points, bands at 8 k-points): 10 s on 4 vCPUs (Intel Xeon).", "Together these used 6.3 vCPU-minutes."]}}